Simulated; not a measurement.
{"formula": "Mg2(Se2O5)(SeO3)", "space_group": "P-1", "property": "electric field gradients and quadrupole couplings", "method": {"name": "r²SCAN", "program": "dft", "known_error": "In our tests on 74 crystals, 83 quadrupole couplings of various elements lay typically 10% from the measured ones, and within 25% four times in five, though small ones can be far off."}, "notes": ["The gradients are for atoms at rest. Vzz is the tensor's principal value of largest size. A coupling is the size of eQVzz/h, for the isotope's tabulated quadrupole moment Q (Stone, IAEA, INDC(NDS)-0833, 2021). A site's number counts its element's sites in the structure's order.", "The remaining notes are on the crystal's structure and ground state.", "The gap in r²SCAN is typically 20 to 30% too narrow, by our tests."], "caution": "Some of these results are doubtful; see the notes after them.", "structure": {"cell": {"a": 5.707, "b": 8.002, "c": 7.457, "alpha": 92.53, "beta": 91.36, "gamma": 87.72}, "sites": [["Mg", "2i", 0.1673, 0.3202, 0.012], ["Mg", "2i", 0.1768, 0.5427, 0.6588], ["Se", "2i", 0.3025, 0.1906, 0.4138], ["Se", "2i", 0.1825, 0.9297, 0.7534], ["Se", "2i", 0.3359, 0.6815, 0.2343], ["O", "2i", 0.1115, 0.0241, 0.3336], ["O", "2i", 0.1059, 0.3394, 0.4886], ["O", "2i", 0.106, 0.5543, 0.1596], ["O", "2i", 0.1266, 0.7457, 0.8461], ["O", "2i", 0.1972, 0.0777, 0.9118], ["O", "2i", 0.4024, 0.4144, 0.8322], ["O", "2i", 0.3885, 0.2546, 0.2188], ["O", "2i", 0.3597, 0.6432, 0.4548]], "relaxed_in": "r²SCAN", "starting_structure": "a guess, made by putting other elements into another crystal's structure, and relaxing or resizing it with learned potentials"}, "values": {"sites": {"Mg1": {"Vzz_1e21_V_per_m2": -0.35, "asymmetry": 0.7, "Vzz_axis": "at 62° to its shortest bond (to O)", "isotope": "25Mg", "quadrupole_coupling_size_MHz": 1.67, "highest_NQR_line_MHz": 0.463}, "Mg2": {"Vzz_1e21_V_per_m2": 1.34, "asymmetry": 0.1, "Vzz_axis": "at 71° to its shortest bond (to O)", "isotope": "25Mg", "quadrupole_coupling_size_MHz": 6.47, "highest_NQR_line_MHz": 1.94}, "Se1": {"Vzz_1e21_V_per_m2": -39.9, "asymmetry": 0.43}, "Se2": {"Vzz_1e21_V_per_m2": -36.5, "asymmetry": 0.51}, "Se3": {"Vzz_1e21_V_per_m2": -36.1, "asymmetry": 0.04}, "O1": {"Vzz_1e21_V_per_m2": 14.6, "asymmetry": 0.88, "isotope": "17O", "quadrupole_coupling_size_MHz": 9.01, "highest_NQR_line_MHz": 2.43}, "O2": {"Vzz_1e21_V_per_m2": 14.7, "asymmetry": 0.17, "isotope": "17O", "quadrupole_coupling_size_MHz": 9.12, "highest_NQR_line_MHz": 2.72}, "O3": {"Vzz_1e21_V_per_m2": 13.9, "asymmetry": 0.2, "isotope": "17O", "quadrupole_coupling_size_MHz": 8.61, "highest_NQR_line_MHz": 2.56}, "O4": {"Vzz_1e21_V_per_m2": 14.3, "asymmetry": 0.21, "isotope": "17O", "quadrupole_coupling_size_MHz": 8.88, "highest_NQR_line_MHz": 2.64}, "O5": {"Vzz_1e21_V_per_m2": 14.0, "asymmetry": 0.35, "isotope": "17O", "quadrupole_coupling_size_MHz": 8.65, "highest_NQR_line_MHz": 2.54}, "O6": {"Vzz_1e21_V_per_m2": 14.1, "asymmetry": 0.09, "isotope": "17O", "quadrupole_coupling_size_MHz": 8.7, "highest_NQR_line_MHz": 2.6}, "O7": {"Vzz_1e21_V_per_m2": 14.6, "asymmetry": 0.06, "isotope": "17O", "quadrupole_coupling_size_MHz": 9.04, "highest_NQR_line_MHz": 2.71}, "O8": {"Vzz_1e21_V_per_m2": 14.6, "asymmetry": 0.24, "isotope": "17O", "quadrupole_coupling_size_MHz": 9.03, "highest_NQR_line_MHz": 2.68}}}, "ground_state": {"method": "r²SCAN", "program": "dft", "energy_above_hull_meV_per_atom": 48, "magnetic_order": "none"}, "notes_on_the_results": {"notes": ["Where the asymmetry is near 1, Vzz's sign and axis say little.", "The remaining notes are on the crystal's structure and ground state.", "The crystal's relaxation moved far from the starting structure.", "Another structure of this formula, one built by analogy with a form of Mg₂Te₃O₈, in space group C2/c, lies 27 meV per atom below the crystal."]}, "run_times": {"this_property": ["r²SCAN single point with electric field gradients (26 atoms, 120 k-points): 18 s on 16 vCPUs (AMD EPYC)."]}}